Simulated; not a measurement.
{"film": "amorphous Nb₂O₅", "guest": "Ir", "method": "Plane-wave PAW DFT in our DFT code, at Γ, in fixed periodic cells with one added atom of the guest. Many starts were proposed by a learned potential, and r²SCAN found every structure here, with a cutoff of 330 eV, coarse grids and a held total spin. Energies are single points at those structures, with a free spin and the program's search for lower electronic states, in r²SCAN, r²SCAN+rVV10 and PBEsol at 570 eV, and in HSE06 and DD-PBE0 at 510 eV. (The cutoffs are smooth, and the program's warnings quote their upper ends, 10% higher.) Another method may prefer another site, spin or path than r²SCAN's. DD-PBE0 is PBE0 with 1/ε∞ of exact exchange, here 0.21. A full shell with a wide gap was tested for a magnetic state only in r²SCAN. There is no spin–orbit coupling, and no thermal or zero-point term. A cell's highest filled and lowest empty Kohn–Sham levels are given where they lie at the guest, shifted for its images, which can put them outside the gap.", "cells": "The film is modelled by 6 periodic cells, with no surface, which were chosen from 8 for a low energy and a wide gap. First the learned potential PET-MAD-S 1.6 quenched them from the melt at a median rate of about 60 K/ps, with springs to keep hot anions from pairing. r²SCAN, in an earlier build of our DFT code, then aged each by keeping whichever of over 100 local disturbances lowered it, and r²SCAN+rVV10 relaxed it to zero stress. This record uses 2 of them.", "check_against_measurements": "We found no measured energy of solution or charge level to check these against. Ten ions' bonds in silica, two silicate glasses and As₂Se₃ were a mean of 3.7% from those in X-ray absorption, and mostly too long, which missed our mark of 3%. The measured ions have compensating charges nearby, which these lack, and six are in a glass of another composition.", "known_errors": "Cells scatter by a median 0.14 eV, and in 10 trials another seed's first search moved the stablest energy by a mean of 0.15 eV (each about 6% of a typical one), and at worst by 0.65 eV. In cells four times as large, 9 energies at charge +1 moved by a mean of 0.02 eV (about 1%), 16 at +2 by 0.10 eV (2%), and 10 at higher charges by 0.25 eV (5%), and at worst by 0.53 eV. About a tenth of charged sites have a potential that is centred away from the guest, and can be further off. VASP's r²SCAN, at the same structures, differed from 21 energies of solution by a mean of 0.04 eV (1.5%). A search twice as hard found a site over 0.1 eV lower for 16 of 81 charges, and ended that much higher for 3. Real films have rarer and deeper sites, and other defects, than a few small cells do, and their density may differ.", "film_alone": {"atoms_in_a_cell": {"Nb": 30, "O": 75}, "density_g_per_cm3": 4.68, "r²SCAN_permittivity_at_Γ_as_a_median_of_three_cells": {"static": 28.26, "optical": 4.8}, "gap_at_Γ_eV": {"r²SCAN": 3.12, "r²SCAN+rVV10": 3.12, "PBEsol": 2.72, "HSE06": 4.12, "DD-PBE0": 4.53}}, "definitions": "An energy of solution is that of moving one atom from its own crystal (fcc Ir, relaxed in each semilocal method on a dense mesh), or from the vacuum, to the lowest site found in a cell. Any electrons go to or from the middle of that method's gap. A real contact sets another Fermi level, and each eV higher adds the charge × 1 eV, so a negative energy needn't mean that the metal dissolves. A charge is the whole cell's, and needn't be the guest's oxidation state. Its images are corrected by Kumagai and Oba's scheme. Charges from −1 to +3 were tried. A learned potential relaxed over 100 starts in a cell, in its voids and its bonds, and at each charge r²SCAN relaxed the lowest few and some others. In cell 1 r²SCAN also started from low sites found there for Au and Mo. In cell 2 r²SCAN also started from low sites found there for Rh, Mo and Co. The guest replaces no atom, so a slow reaction with the film could end lower. A charge has values only if r²SCAN leaves no loose electron, hole or spin in the film in at least half of the cells, though the film's own bonds may take up or give a pair of electrons. A level under 0 or over the gap lies in a band. Two of the film's atoms count as bonded up to 0.33 Å over their covalent radii's sum, unless both are Si, Ge, B or P and they share two or more N, O or C neighbours. A bond is listed as broken or made only if their distance also changes by over 0.5 Å, and a metal's contacts with metals, Si or Ge aren't listed.", "stablest_charge_at_mid-gap": {"r²SCAN": "+3", "r²SCAN+rVV10": "+3", "PBEsol": "+3", "HSE06": "+3", "DD-PBE0": "+3"}, "its_mean_energy_of_solution_eV": {"from_its_crystal": {"r²SCAN": 0.26, "r²SCAN+rVV10": 0.22, "PBEsol": 0.42}, "from_the_free_atom": {"r²SCAN": -6.85, "r²SCAN+rVV10": -7.36, "PBEsol": -7.96, "HSE06": -6.98, "DD-PBE0": -6.9}}, "references'_moments_μB": {"the_free_atom": 3.0}, "mean_charge_levels_over_the_valence_edge_eV": {"r²SCAN": {"+3/+1": 2.12, "+1/−1": 2.75}, "r²SCAN+rVV10": {"+3/+1": 2.11, "+1/−1": 2.73}, "PBEsol": {"+3/+1": 1.97, "+1/−1": 2.44}, "HSE06": {"+3/+1": 2.97, "+1/−1": 3.51}, "DD-PBE0": {"+3/+1": 3.1, "+1/−1": 3.68}}, "methods_agree_on": {"the_stablest_charge": true, "the_sign_from_its_crystal": true, "the_sign_from_the_free_atom": true}, "by_charge": {"−1": {"mean_from_its_crystal_eV": {"r²SCAN": 3.74, "r²SCAN+rVV10": 3.66, "PBEsol": 3.79}, "mean_from_the_free_atom_eV": {"r²SCAN": -3.36, "r²SCAN+rVV10": -3.91, "PBEsol": -4.58, "HSE06": -2.27, "DD-PBE0": -2.42}, "r²SCAN_lowest_sites": {"cell 1": {"from_its_crystal_eV": 4.02, "charge_correction_in_that_eV": 0.06, "film's_bonds_changed": {"broken": {"Nb–O": 1}}, "neighbours_Å": "O 1.98, O 1.98, Nb 2.46", "guest's_Bader_charge_e": 0.01, "cell's_moment_μB": 0, "highest_filled_level": {"over_the_film's_valence_edge_eV": 1.91, "share_on_the_guest": 0.62}, "atoms_within_3.6_Å_of_the_guest_xyz": "O 1.34 -0.10 -1.45; O -1.36 0.17 1.43; Nb 2.45 0.00 0.18; Nb -0.11 0.71 -2.54; O -1.96 0.28 -1.86; Nb -0.99 2.20 1.54; O -1.94 2.32 -0.14; O 2.17 0.28 2.16; O -2.45 -1.92 -0.25; O 0.60 2.37 -2.04; O 0.52 -1.47 2.85; O 2.66 -1.97 0.01; O -0.57 -1.36 -3.08; O 0.46 3.29 1.00; O 2.89 1.92 -0.42; Nb -2.24 -1.65 -2.14; Nb -2.92 -1.04 1.71; O 0.04 1.64 3.15"}, "cell 2": {"from_its_crystal_eV": 3.47, "charge_correction_in_that_eV": 0.07, "film's_bonds_changed": {"broken": {"Nb–O": 2}, "made": {"Nb–O": 1}}, "neighbours_Å": "O 2.06, O 2.08, O 2.34, Nb 2.35, Nb 2.79", "guest's_Bader_charge_e": 0.08, "cell's_moment_μB": 0, "highest_filled_level": {"over_the_film's_valence_edge_eV": 1.78, "share_on_the_guest": 0.57}, "atoms_within_3.6_Å_of_the_guest_xyz": "O -0.27 -0.40 2.00; O 0.75 0.49 -1.88; O 0.60 2.25 0.16; Nb -2.29 -0.51 0.20; Nb 0.14 -2.78 0.12; O 1.05 -2.25 -1.43; O -1.58 -2.36 0.89; O 2.73 -0.96 1.05; Nb 1.62 -0.72 2.57; Nb 0.75 2.46 -1.94; O -2.93 1.36 0.36; O 1.65 1.16 2.59; O 1.12 -2.86 1.69; O -3.03 -1.11 -1.43; O -2.70 -0.40 2.25"}}}, "+1": {"mean_from_its_crystal_eV": {"r²SCAN": 1.37, "r²SCAN+rVV10": 1.32, "PBEsol": 1.63}, "mean_from_the_free_atom_eV": {"r²SCAN": -5.73, "r²SCAN+rVV10": -6.26, "PBEsol": -6.75, "HSE06": -5.18, "DD-PBE0": -5.24}, "r²SCAN_lowest_sites": {"cell 1": {"from_its_crystal_eV": 1.68, "charge_correction_in_that_eV": 0.04, "film's_bonds_changed": "none", "neighbours_Å": "O 2.02, O 2.02, O 2.03, O 2.04", "guest's_Bader_charge_e": 0.76, "cell's_moment_μB": 0, "highest_filled_level": {"over_the_film's_valence_edge_eV": 1.4, "share_on_the_guest": 0.66}, "atoms_within_3.6_Å_of_the_guest_xyz": "O -0.73 0.94 -1.63; O 0.92 -0.88 1.57; O -1.87 -0.71 0.34; O 1.75 0.35 -0.99; Nb 0.32 -0.48 -2.55; Nb 2.58 -0.41 0.53; O -1.53 -1.42 -2.20; Nb -0.63 2.80 -1.09; O 0.91 -2.23 -2.22; O -1.44 -1.42 2.77; Nb -2.65 -2.11 -1.03; O 1.31 3.26 -0.54; O -1.56 3.18 0.48"}, "cell 2": {"from_its_crystal_eV": 1.06, "charge_correction_in_that_eV": 0.02, "film's_bonds_changed": {"broken": {"Nb–O": 1}, "made": {"Nb–O": 1}}, "neighbours_Å": "O 2.00, O 2.06, O 2.06, O 2.07, Nb 2.48", "guest's_Bader_charge_e": 0.78, "cell's_moment_μB": 0, "highest_filled_level": {"over_the_film's_valence_edge_eV": 1.19, "share_on_the_guest": 0.6}, "atoms_within_3.6_Å_of_the_guest_xyz": "O 0.67 0.66 -1.76; O -0.18 -0.82 1.87; O 0.55 -1.86 -0.70; O 0.20 2.00 0.47; Nb -2.43 -0.35 0.39; Nb -0.23 -2.97 0.55; O 2.51 -0.94 1.43; O -1.93 -2.31 1.03; Nb 0.57 2.63 -1.78; O 1.24 1.23 2.89; Nb 1.54 -0.56 2.98; O -3.05 1.47 0.54; O -3.24 -0.96 -1.19; O 3.12 -1.18 -1.33"}}}, "+2": {"mean_from_its_crystal_eV": {"r²SCAN+rVV10": 1.1, "PBEsol": 1.71}, "mean_from_the_free_atom_eV": {"r²SCAN": -5.96, "r²SCAN+rVV10": -6.47, "PBEsol": -6.67, "HSE06": -5.64, "DD-PBE0": -5.65}, "r²SCAN_lowest_sites": {"cell 1": {"from_its_crystal_eV": 1.08, "charge_correction_in_that_eV": 0.18, "film's_bonds_changed": {"broken": {"Nb–O": 3}}, "neighbours_Å": "O 1.89, O 2.01, O 2.03, O 2.10", "guest's_Bader_charge_e": 1.17, "cell's_moment_μB": 1.0, "guest's_Hirshfeld_moment_μB": 0.78, "highest_filled_level": {"over_the_film's_valence_edge_eV": 1.83, "share_on_the_guest": 0.58}, "lowest_empty_level": {"over_the_film's_valence_edge_eV": 2.68, "share_on_the_guest": 0.41}}, "cell 2": {"charge_correction_in_that_eV": 0.12, "film's_bonds_changed": {"broken": {"Nb–O": 1}}, "neighbours_Å": "O 1.98, O 1.98, O 2.00, O 2.01, Nb 2.61", "guest's_Bader_charge_e": 1.07, "cell's_moment_μB": 1.0, "guest's_Hirshfeld_moment_μB": 0.72, "highest_filled_level": {"over_the_film's_valence_edge_eV": 0.86, "share_on_the_guest": 0.47}, "lowest_empty_level": {"over_the_film's_valence_edge_eV": 1.63, "share_on_the_guest": 0.59}, "atoms_within_3.6_Å_of_the_guest_xyz": "O 0.13 1.91 0.47; O 0.66 0.61 -1.76; O -0.28 -0.72 1.85; O 0.41 -1.84 -0.70; Nb -2.54 -0.42 0.41; O 2.46 -1.02 1.39; Nb -0.31 -3.10 0.46; O -1.95 -2.38 1.02; Nb 0.56 2.59 -1.87; O 1.26 1.18 2.87; Nb 1.51 -0.62 2.95; O -3.06 1.41 0.52; O 3.07 -1.27 -1.37"}}}, "+3": {"mean_from_its_crystal_eV": {"r²SCAN": 0.26, "r²SCAN+rVV10": 0.22, "PBEsol": 0.42}, "mean_from_the_free_atom_eV": {"r²SCAN": -6.85, "r²SCAN+rVV10": -7.36, "PBEsol": -7.96, "HSE06": -6.98, "DD-PBE0": -6.9}, "r²SCAN_lowest_sites": {"cell 1": {"from_its_crystal_eV": 0.11, "charge_correction_in_that_eV": 0.31, "film's_bonds_changed": {"broken": {"Nb–O": 2}, "made": {"Nb–O": 1}}, "neighbours_Å": "O 1.95, O 2.00, O 2.02, O 2.03, O 2.06, O 2.07, Nb 2.62", "guest's_Bader_charge_e": 1.51, "cell's_moment_μB": 0, "highest_filled_level": {"over_the_film's_valence_edge_eV": 0.69, "share_on_the_guest": 0.51}, "atoms_within_3.6_Å_of_the_guest_xyz": "O -1.53 1.08 -0.55; O -0.71 -1.74 -0.69; O 0.97 0.54 -1.69; O 0.67 1.82 0.62; O -0.98 -0.66 1.69; O 1.61 -1.22 0.46; Nb 0.05 -2.33 1.20; Nb 2.22 0.85 1.42; Nb -1.13 2.84 0.32; O -1.39 1.80 2.26; Nb 2.82 -0.71 -1.42; O 3.27 0.64 -0.11; O -3.18 -0.82 -0.82; Nb 0.24 1.62 -3.05; O 1.50 0.32 3.11; O 1.69 -1.80 -2.58"}, "cell 2": {"from_its_crystal_eV": 0.4, "charge_correction_in_that_eV": 0.36, "film's_bonds_changed": {"broken": {"Nb–O": 3}, "made": {"Nb–O": 2}}, "neighbours_Å": "O 1.93, O 2.02, O 2.02, O 2.04, O 2.05, O 2.13", "guest's_Bader_charge_e": 1.56, "cell's_moment_μB": 0, "highest_filled_level": {"over_the_film's_valence_edge_eV": 1.11, "share_on_the_guest": 0.56}, "atoms_within_3.6_Å_of_the_guest_xyz": "O 0.37 -0.30 1.87; O 2.01 0.00 -0.09; O 0.51 -1.96 -0.04; O -0.05 0.45 -1.99; O -0.70 1.89 0.39; O -2.13 -0.08 0.03; Nb -1.70 1.61 -1.41; Nb 0.35 -2.46 2.04; Nb 2.53 -2.01 -0.46; O 1.56 2.41 1.55; Nb 2.74 1.76 0.31; O -1.52 -2.33 1.84; Nb -2.81 -0.91 1.61"}}}}, "charges_with_no_value": {"0": "In r²SCAN an electron lies in the film, away from the guest, in most or all of the cells."}, "doubts": ["Some of these results are doubtful; see the notes after them."], "notes_on_the_results": {"doubts": ["At charge −1 in cell 2, the film ends 0.14 eV lower in r²SCAN once the guest is taken out again, and that gain isn't counted.", "At charge +1 in cell 2, the film ends 0.14 eV lower in r²SCAN once the guest is taken out again, and that gain isn't counted.", "At charge +2 in cell 2, a site that was lower only by the film's own settling was passed over.", "At charge +2 in cell 2, the film ends 0.14 eV lower in r²SCAN once the guest is taken out again, and that gain isn't counted.", "At charge +3 in cell 2, a site that was lower only by the film's own settling was passed over."]}, "run_times": ["the guest's starting places, by geometry alone, 2 runs: 7 s each on 4 vCPUs (Intel Xeon).", "relaxations with a learned potential, and not DFT, 20 runs (106 atoms): 7 to 21 s each on one shared H100.", "relaxations at each charge, in r²SCAN at the searches' cutoff, in our DFT code, 2 runs (106 atoms): 204 to 214 s each on one H100.", "relaxations at each charge, in r²SCAN at the searches' cutoff, in our DFT code, 10 runs (106 atoms): 454 to 1,704 s each on 4 vCPUs (AMD EPYC 9755).", "relaxations of the film with the guest taken out, in r²SCAN at the searches' cutoff, in our DFT code, 6 runs (105 atoms): 91 to 938 s each on 4 vCPUs (AMD EPYC 9755).", "single points in r²SCAN, then r²SCAN+rVV10, then PBEsol, with the search for lower states, in our DFT code, 10 runs (105 to 106 atoms): 90 to 616 s each on 8 vCPUs (AMD EPYC, AMD EPYC 9755, Intel Xeon, Intel Xeon Platinum 8488C).", "single points in HSE06, then DD-PBE0, with the search for lower states, in our DFT code, 2 runs (105 atoms): 14 to 19 s each on one H200.", "single points in HSE06, then DD-PBE0, with the search for lower states, in our DFT code, 8 runs (106 atoms): 34 to 58 s each on one H100.", "single points in r²SCAN, with the search for lower states, in our DFT code, 4 runs (105 atoms): 85 to 382 s each on 8 vCPUs (AMD EPYC 9755).", "the free atom in r²SCAN, in our DFT code (1 atoms): 272 s on 8 vCPUs (AMD EPYC).", "the free atom in r²SCAN+rVV10, in our DFT code (1 atoms): 353 s on 8 vCPUs (AMD EPYC).", "the free atom in PBEsol, in our DFT code (1 atoms): 389 s on 8 vCPUs (AMD EPYC).", "the free atom in HSE06, in our DFT code (1 atoms): 138 s on 8 vCPUs (AMD EPYC).", "the free atom in DD-PBE0, in our DFT code (1 atoms): 97 s on 8 vCPUs (Intel Xeon).", "the guest's own crystal, relaxed in r²SCAN, in our DFT code (1 atoms): 13 s on 8 vCPUs (AMD EPYC).", "the guest's own crystal, relaxed in r²SCAN+rVV10, in our DFT code (1 atoms): 15 s on 8 vCPUs (AMD EPYC).", "the guest's own crystal, relaxed in PBEsol, in our DFT code (1 atoms): 10 s on 8 vCPUs (AMD EPYC)."]}